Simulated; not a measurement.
{"material": "amorphous Si₆₂Al₂₇Ca₁₁ oxynitride with 37% N", "nominal_atomic_percent": {"Al": 10.88, "Ca": 4.43, "N": 22.09, "O": 37.61, "Si": 24.99}, "how_its_cells_were_made": "The learned potential PET-MAD-S 1.6 cooled 6 melts of about 101 atoms (starting temperature 3600 to 4200 K) at 79 to 93 K/ps, with its pressure corrected to DFT's, to 45% of their starting temperature, and then to 300 K in a few ps. VASP, in r²SCAN+rVV10 without spin, then relaxed each glass's atoms and volume at 0 K. Springs kept the hot anions from pairing. So fast a quench leaves more disorder than a real glass has, and the composition may really crystallise or unmix.", "cell": "Number 5 of 6. One cell's values scatter about the glass's.", "atoms_in_the_cell": {"Al": 11, "Ca": 4, "N": 21, "O": 37, "Si": 24}, "structure": {"method": "A learned potential's quench, last relaxed in r²SCAN+rVV10 by our DFT code.", "cubic_cell_side_angstrom": 10.494, "positions_angstrom": {"Al": [[5.47, 5.81, 5.53], [2.91, 7.95, 0.48], [6.36, 3.55, 0.3], [8.77, 1.93, 0.05], [4.88, 6.42, 9.09], [0.1, 8.65, 0.98], [7.55, 0.84, 5.25], [0.57, 3.33, 5.69], [1.53, 1.72, 7.48], [4.63, 1.65, 8.7], [3.5, 4.88, 1.03]], "Ca": [[3.88, 2.81, 5.92], [0.64, 4.63, 9.28], [8.86, 9.72, 8.08], [0.68, 2.77, 2.64]], "N": [[5.35, 0.7, 2.55], [5.79, 3.05, 9.09], [5.98, 5.78, 3.71], [6.6, 5.65, 9.02], [10.25, 8.26, 7.05], [7.15, 9.79, 6.33], [0.07, 4.7, 1.61], [8.96, 9.25, 1.68], [2.96, 0.22, 3.84], [8.0, 0.79, 3.44], [2.6, 5.32, 2.56], [1.1, 10.47, 7.71], [1.26, 7.21, 0.97], [0.16, 3.07, 7.52], [5.03, 9.23, 5.0], [2.66, 9.17, 9.59], [5.53, 1.23, 5.29], [1.58, 1.79, 5.59], [4.57, 0.01, 7.77], [2.72, 8.25, 7.05], [3.77, 9.3, 1.53]], "O": [[8.77, 1.42, 8.87], [1.13, 9.47, 5.19], [0.53, 6.4, 3.67], [1.15, 9.71, 1.9], [0.13, 0.67, 3.62], [4.94, 8.1, 8.78], [9.72, 1.38, 1.4], [7.42, 8.08, 4.09], [3.13, 2.34, 8.03], [5.04, 4.08, 1.49], [7.13, 1.96, 0.94], [1.54, 1.25, 9.85], [7.85, 8.14, 9.73], [4.26, 1.14, 10.46], [8.97, 6.18, 0.16], [9.23, 6.13, 8.24], [8.72, 1.6, 6.26], [5.66, 4.41, 6.6], [4.26, 3.99, 4.02], [10.01, 3.9, 4.37], [1.97, 4.28, 5.14], [6.38, 9.78, 0.48], [6.9, 7.42, 1.63], [2.7, 3.54, 0.14], [9.23, 3.59, 10.22], [7.49, 4.48, 1.3], [3.57, 6.13, 5.38], [1.19, 5.97, 7.12], [6.26, 7.14, 6.25], [2.46, 1.45, 1.73], [3.67, 5.79, 7.96], [3.89, 6.36, 0.14], [6.58, 3.03, 3.33], [7.99, 3.7, 7.6], [9.4, 5.98, 5.7], [10.45, 9.5, 9.93], [8.57, 5.93, 3.17]], "Si": [[9.36, 0.24, 2.56], [6.82, 1.6, 2.58], [7.57, 8.68, 0.83], [9.75, 5.52, 4.2], [2.75, 1.91, 0.22], [10.13, 6.66, 6.97], [2.57, 10.3, 2.24], [5.61, 4.27, 3.08], [7.21, 6.8, 3.12], [5.0, 10.36, 1.11], [9.05, 2.47, 7.59], [4.68, 0.18, 4.09], [2.75, 6.57, 6.9], [5.48, 10.34, 6.36], [1.31, 10.14, 9.34], [1.17, 9.07, 6.75], [1.05, 6.0, 2.13], [6.54, 8.47, 5.39], [8.06, 6.52, 9.34], [3.74, 9.04, 8.28], [2.97, 5.05, 4.17], [1.44, 0.44, 4.64], [9.05, 4.75, 0.91], [6.5, 4.19, 8.02]]}}, "density": {"method": "The volume that VASP's r²SCAN+rVV10 gave after the learned potential's quench.", "known_error": "It was 4% from the measured density (root mean square) in 45 oxide glasses and dense films.", "g_per_cm3": 2.9}, "thermal_conductivity": {"method": "Calculated by the harmonic theory of Allen and Feldman, in r²SCAN+rVV10 without spin, by our plane-wave PAW DFT code. That relaxed the cell's atoms again at its volume, to 0.003 eV/Å, and found its force constants by perturbation theory, at 500 eV and Γ. They were interpolated to 4×4×4 wavevectors, with the long-ranged forces of the Born charges. A mode's diffusivity sums its couplings to the others by the heat flux, and we gave that sum's delta function a Gaussian's standard deviation of 1.6 meV, which is four spacings of the lower half of the modes. The modes have Bose–Einstein statistics, and the structure is frozen at every temperature. Anharmonicity, the long free paths of sound waves, any electrons' heat and a film's interfaces are left out.", "known_error": "It usually reads low, and it failed its check on films. For about 55 bulk oxide glasses at room temperature, it gave a median 0.8 of the measured value, and 0.65 to 1.1 for eight in ten. About a quarter of those were measured as diffusivities, which we multiplied by our own heat capacities. For 19 oxide and nitride films the median was 0.8 too, but that range was 0.5 to 1.6, and it predicted the changes between one laboratory's films no better than assuming none. In–Zn and In–Ga–Zn oxides read 0.45 to 0.75, and no oxide of Hf or Zr could be checked. Other temperatures are nearly unchecked, and the cold values can be much lower still, as Si₃N₄'s was at 100 K.", "at_300_k_w_per_m_k": 1.13, "along_x_y_and_z_at_300_k_w_per_m_k": [1.13, 1.07, 1.18], "by_temperature_w_per_m_k": {"100 K": 0.467, "150 K": 0.714, "200 K": 0.896, "250 K": 1.03, "300 K": 1.13, "400 K": 1.26, "500 K": 1.34, "600 K": 1.39}}, "dielectric_response": {"method": "Perturbation theory in r²SCAN+rVV10 by our DFT code, on a shifted 2×2×2 mesh, with the ions' part from the harmonic modes at Γ. One soft mode can dominate that part in a cell.", "known_error": "These weren't themselves checked against measurements. In 356 oxide cells both constants were a median 2% above those of a method in VASP, whose static constant erred by about 25% against measured oxides. That one was 1.6 to 1.8 times too high for five of nine films with much La or Zr, and only 0.4 to 0.6 of the four highest measured constants, those of Nb₂O₅, SrTa₂O₆, LaLuO₃ and a bismuth borate.", "electronic_dielectric_constant": 3.1, "static_dielectric_constant": 7.54, "mean_born_charges_e": {"Al": 2.73, "Ca": 2.42, "N": -2.18, "O": -1.89, "Si": 3.16}}, "run_times": ["r²SCAN+rVV10 relaxation, perturbation theory with a field and Allen–Feldman sums in our DFT code (97 atoms): 329 s on 16 vCPUs (AMD EPYC)."]}